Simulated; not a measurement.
{"formula": "SrCuInS3", "space_group": "P2_1/m", "property": "effective masses", "method": {"name": "r²SCAN without spin–orbit coupling or phonons, as the bare bands' conductivity masses, averaged over each edge's carriers at 300 K", "program": "The DFT code and BoltzTraP2 26.3.1"}, "notes": ["A carrier's mass is the harmonic mean over directions.", "The distance to the next band is the least at one k-point, among the states within 0.1 eV of the edge.", "Values are capped at 50 mₑ. A heavier mass is only rough, and the interpolation's noise can make it far too light.", "Coordinates of k are in the reciprocal axes of the conventional cell.", "The remaining notes are on the crystal's structure and ground state.", "r²SCAN puts Cu's and Ag's filled d levels too high, so such a compound's gap is typically 0.6 to 1.1 eV too narrow, and can close."], "caution": "Some of these results are doubtful; see the notes after them.", "structure": {"cell": {"a": 8.117, "b": 3.914, "c": 8.478, "beta": 104.28}, "sites": [["Sr", "2e", 0.1881, 0.25, 0.2435], ["Cu", "2e", 0.0696, 0.25, 0.5795], ["In", "2e", 0.667, 0.25, 0.1561], ["S", "2e", 0.1117, 0.25, 0.8631], ["S", "2e", 0.56, 0.25, 0.8422], ["S", "2e", 0.7754, 0.25, 0.4702]], "relaxed_in": "r²SCAN", "starting_structure": "a calculated one from the Open Quantum Materials Database"}, "values": {"electron_mass_mₑ": 0.31, "electron_masses_by_direction_mₑ": {"along b": 0.27, "at 10° from a": 0.28, "at 10° from the normal to the ab plane": 0.42}, "electron_density_of_states_mass_mₑ": 0.3, "effective_density_of_conduction_states_at_300_K_per_cm3": 4e+18, "conduction_bottom_at": "Γ", "distance_to_the_next_conduction_band_eV": 0.33, "hole_mass_mₑ": 1.4, "hole_masses_by_direction_mₑ": {"along b": 0.48, "at 2° from a": 31, "at 2° from the normal to the ab plane": "over 50"}, "hole_density_of_states_mass_mₑ": 4.8, "effective_density_of_valence_states_at_300_K_per_cm3": 2.6e+20, "valence_top_at": "zone-boundary point k = (0, 0, 0.5)", "distance_to_the_next_valence_band_eV": 0.32}, "ground_state": {"method": "r²SCAN", "program": "dft", "energy_above_hull_meV_per_atom": 48, "magnetic_order": "none"}, "notes_on_the_results": {"notes": ["The valence band comes within 0.02 eV of its top at Γ too.", "Holes, whose edge lies at the zone-boundary point k = (0, 0, 0.5): 0.48 mₑ along b, 30.7 at 2° from a and 160 at 2° from the normal to the ab plane, with a harmonic mean of 1.42. Their band comes within 0.02 eV of that edge at Γ, where the gap counts as direct. Their density-of-states mass, with all bands and valleys, is 4.81 mₑ. At the edge's own wavevector, the next band lies 0.53 eV lower. Among the states within 0.1 eV of the edge, that vertical distance falls to about 0.32 eV.", "The gap of these bands, 0.98 eV, is well under HSE06's with spin–orbit coupling, 1.67, so a light band's mass is probably too light."], "on_the_method": {"known_error": "These bands' gap is far from HSE06's, which our tests don't cover, and a light band's mass can then be off by a factor of two or more."}}, "run_times": {"this_property": ["r²SCAN single point with band energies, 6 runs (12 atoms, 80 k-points): from 9 s (bands at 63 k-points) to 17 s (bands at 320 k-points) on 16 vCPUs (AMD EPYC), summing to 84 s.", "BoltzTraP2, band interpolation and Boltzmann transport (12 atoms, 4 bands, 768 irreducible k-points): 34 s on 4 vCPUs (AMD EPYC).", "Together these used 25 vCPU-minutes."]}}